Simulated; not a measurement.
{"formula": "La2Y3Co2", "space_group": "C2/m", "property": "a calculation that gave no result", "of": {"calculation": "the spins' linear response", "settings": {"transition": "Curie", "functional": "r2SCAN"}}, "method": {"name": "the spins' linear response, for the crystal as relaxed in r²SCAN", "program": "dft"}, "notes": ["The remaining notes are on the crystal's structure and ground state.", "r²SCAN puts the magnetic metals Cr, Fe and Co too low in energy beside many of their compounds, so one that has been made can seem unstable, most of all where that element is among its competing phases."], "caution": "The crystal's structure or ground state is in some doubt; see the notes after the results.", "structure": {"cell": {"a": 12.775, "b": 4.001, "c": 9.302, "beta": 121.52}, "sites": [["La", "4i", 0.4074, 0, 0.6058], ["Y", "2a", 0, 0, 0], ["Y", "4i", 0.206, 0, 0.8161], ["Co", "4i", 0.4216, 0, 0.1281]], "relaxed_in": "r²SCAN", "starting_structure": "a calculated one from the Alexandria database"}, "ground_state": {"method": "r²SCAN", "program": "dft", "energy_above_hull_meV_per_atom": 75, "magnetic_order": "ferromagnetic", "kind_of_order_is_decided_in_this_method": false}, "notes_on_the_results": {"notes": ["The calculation in r²SCAN gave no ordering temperature. The response couldn't be completed, as happens where a moment dies on the finer mesh or the state is unstable, so there are no values.", "The remaining notes are on the crystal's structure and ground state.", "The magnetic order is undecided, since the lowest states are too close to rank with confidence. DFT often gives a metal weak moments that the real one lacks, so this one's may not be real."]}, "run_times": {"this_calculation": ["r²SCAN single point (7 atoms, 81 k-points, spin-polarised, light settings): 13 s on 4 vCPUs (AMD EPYC).", "r²SCAN single point with exchange couplings, stopped by an error (7 atoms, 450 k-points, spin-polarised): 33 min on 16 vCPUs (AMD EPYC).", "Together these used 8.8 vCPU-hours."]}}